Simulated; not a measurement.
{"property": "binding of a point defect to a dislocation", "host": "GaN", "host_structure": "wurtzite", "dislocation": "threading edge (a-type) dislocation", "burgers_vector": "1/3⟨11-20⟩, 3.18 Å long", "line": "[0001]", "glide_plane": "{1-100}", "form": "8 ring (rings as seen along the line), which in r²SCAN lies 0.12 eV/Å above the lowest form found", "defect": "As in place of N", "series": ["Substitutes for N, and its vacancy, at the threading edge (a-type) dislocation (8 ring) in GaN, by defect", "As in place of N at the dislocations of GaN, by dislocation"], "definition": "The defect's energy in the perfect crystal less that at its best place found at the core, each over the same cell without it, so that a positive value means attraction. The defect is defined by the atoms added and removed, and may take any shape. The main value has the Fermi level at the middle of each method's own gap, and on each side the charge that HSE06 makes stable there, among those found. The cores' own bands keep their filling.", "cell": "A periodic cell of 680 atoms, 10.4 Å long along the line, has two straight dislocations of opposite sign. Each lies 18 Å from the nearest other, and the cell was strained to cancel its mean stress, except along the line. One dislocation takes the defect.", "method": "Plane-wave PAW DFT in our DFT code, at 0 K, with no vibrations or spin–orbit coupling. Every run has a cutoff of 330 eV (the middle of its fade, and below the program's default for many elements) and Gaussian smearing of 0.01 eV. r²SCAN relaxed the structures, at its own lattice. The values in HSE06 and a dielectric-dependent r²SCAN hybrid (18.4% exact exchange, which is 1/ε∞ in r²SCAN) are single points on those. Each supercell's energy follows our DFT code's search for lower electronic states, magnetic ones included. The reference is a perfect supercell of 672 atoms with the same length along the line. Forces are under 0.02 eV/Å, at the k-point (¼, ¼, ¼). Charged cells have Kumagai and Oba's correction, with r²SCAN's static permittivity (a mean of 9.9), and the two cells are aligned by the potential at the atoms farthest from the cores. A charge counts only where our own test finds its carriers bound to the defect, and not spread through the cell or along a core. A carrier that only a hybrid's own relaxation would trap is missed.", "search": "At the core the learned potential PET-MAD made 60 relaxations, from unlike sites and from random leaps. At each charge of the main search another learned potential relaxed 40 starts. DFT relaxed 28 structures: the lowest of those and some sites picked for their strain or bonding, and at other charges its own lowest and some with a bond opened. The perfect crystal was searched likewise, with 5 in DFT.", "known_errors": "This kind of calculation missed its small check against measurements. In Si, r²SCAN binds neutral O 44% and neutral B 90% more strongly than measured, and neutral Au 53% more weakly, though measurements average over sites. A weaker check of sites, mostly against images of nitride alloys, passed with 9 of 10: in eight cases in GaN, AlN and diamond (four from one experiment) r²SCAN puts the solute on the observed side of the core, as its size alone would, and in GaN it picks the dislocation that gathers more Al, but not the one that gathers more Mg. Binding energies in other hosts, and the charge levels, are unchecked. In 15 repeats, a cell with 1.8 times the atoms changed r²SCAN's binding by 0.025 eV (3%) on average, and by up to 0.08 eV (20%) for a charged dopant in GaAs. In 5, a longer line changed it by 0.016 eV (1%) on average. In 29 random cases, two searches from different seeds, one twice as wide and neither with exchanges of atoms, gave main values within 0.05 eV in 25. For a vacancy and an interstitial in SiC they differed by 0.6 and 0.7 eV (19 and 66%). In 6 cases the energy at some charge differed by over 0.1 eV, so the other charges and the levels are less sure. On 67 bindings in 14 semiconductors, r²SCAN in VASP differed by 0.024 eV (2%) on average, and at most by 0.18 eV (43%), for Cu in InP. That leaves out five in which VASP ended in another spin state, and those in which it gave no value. In 58 tests of r²SCAN, PBEsol and RPBE on small cells, these settings gave forces within 0.5% of those at 600 eV with the default cores.", "doubts": ["Some of these results are doubtful; see the notes after them."], "charge": {"at_the_core": 0, "in_the_perfect_crystal": 0}, "binding_energy_eV": {"r²SCAN": 3.53, "HSE06": 3.58, "dielectric-dependent r²SCAN hybrid": 3.44}, "agreement": "All find attraction. They span 0.14 eV, or 4% of their mean size.", "by_charge": {"+2": {"r²SCAN at the core": "1 N at 1.93 Å, 0.0 μB", "r²SCAN in the perfect crystal": "leaves holes in a band"}, "+1": {"r²SCAN at the core": "1 N at 1.93 Å, 1.0 μB", "r²SCAN in the perfect crystal": "4 Ga at 2.27–2.31 Å, 1.0 μB", "binding_eV": {"r²SCAN": 4.37, "HSE06": 4.6}}, "0": {"r²SCAN at the core": "1 N + 2 Ga at 1.98–2.40 Å, 0.0 μB", "r²SCAN in the perfect crystal": "4 Ga at 2.26 Å, 0.0 μB", "binding_eV": {"r²SCAN": 3.53, "HSE06": 3.58}}, "−1": {"r²SCAN at the core": "1 N + 1 Ga at 1.91–2.36 Å, 1.0 μB", "r²SCAN in the perfect crystal": "not calculated"}, "−2": {"r²SCAN at the core": "1 N + 2 Ga at 2.01–2.40 Å, 0.0 μB", "r²SCAN in the perfect crystal": "leaves electrons in a band"}}, "charge_levels": {"about": "Transitions between the charges that count, in eV above the perfect crystal's valence edge, so with no shallow, hydrogen-like ones. HSE06 has only the charges that r²SCAN makes stable, or nearly so, in or near its gap, at the core or in the crystal. The core's are given only within the window in which the clean core stays neutral, as judged by the clean array's bands and by opening or forming a bond to trap two carriers, with like trials of one. Here it's narrowed by a deeper trap, which separate runs found by relaxing a guest's charged form without the guest.", "r²SCAN": {"crystal's_gap": 2.37, "in_the_perfect_crystal": {"+1/0": 0.07}, "window": [0.5, 2.03], "at_the_core": {"+2/0": 0.98, "0/−2": 1.92}, "binding_eV_with_the_Fermi_level_at_the_window's_ends": [4.49, 3.75]}, "HSE06": {"crystal's_gap": 3.21, "in_the_perfect_crystal": {"+1/0": 0.36}, "window": [0.65, 2.76], "at_the_core": {"+2/0": 1.52, "0/−2": 2.51}, "binding_eV_with_the_Fermi_level_at_the_window's_ends": [5.31, 4.07]}}, "by_place": {"about": "r²SCAN's binding at each unlike place that it relaxed, with the charge 0 there and in the perfect crystal. It leaves out 1 where the defect didn't hold that charge or the other dislocation changed, which may be lower.", "columns": ["x from the core's middle (Å)", "y", "the clean site's volume (% over the crystal's)", "nearest atoms", "binding (eV)"], "rows": [[1.0, 1.7, 4.4, "1 N + 2 Ga at 1.98–2.40 Å", 3.53], [-0.1, 2.2, 10.5, "4 Ga + 1 N at 2.35–2.72 Å", 3.42], [1.5, 1.6, 15.1, "5 Ga at 2.35–2.65 Å", 3.42], [0.0, 1.5, 10.5, "1 N at 1.93 Å", 3.41], [0.2, 1.2, 4.4, "1 N at 1.88 Å", 3.34], [0.1, 1.2, 4.4, "1 N + 1 Ga at 1.92–2.39 Å", 2.55], [13.5, -0.6, -0.8, "4 Ga at 2.25–2.26 Å", -0.19, "between the dislocations"]]}, "structures_in_r²SCAN": {"about": "Of the main states. Atoms are given in Å from the guest, with z along the line, and at the core y normal to {1-100}. The crystal's nearest neighbours are 1.95 Å apart. A Löwdin charge depends on its basis, and suits only a comparison of the two places.", "clean_core": {"period_ang": 5.18, "in_5.18_ang_of_line": {"rings_of_3_4_5_or_7_atoms": {}, "atoms_without_their_four_usual_neighbours": {"Ga bonded to 3 N": 1, "N bonded to 3 Ga": 1}}, "shortest_and_longest_bonds_ang": {"Ga–N": [1.82, 2.22]}, "least_and_greatest_bond_angle_deg": [90, 129]}, "at_the_core": {"ang_from_the_core's_middle": 2.0, "side": "away from the extra half-plane (stretched)", "clean_site's_Voronoi_volume_percent_over_the_crystal's": 4.4, "clean_site's_neighbours": {"Ga": 3}, "electron's_potential_energy_at_the_clean_site_over_the_far_atoms'_eV": 0.89, "nearest_atoms": "1 N + 2 Ga at 1.98–2.40 Å", "ang_off_its_site": 2.72, "host_atoms_that_moved_over_0.3_bonds": 7, "Lowdin_charge_e": 0.3, "moment_added_to_the_cell_muB": 0.0, "atoms": ["As 0.00 0.00 0.00", "N 1.52 -0.36 -1.22", "Ga -1.98 1.10 -0.52", "Ga -0.92 -2.20 -0.30", "Ga 1.42 -0.30 2.02", "N -1.91 0.96 1.39", "Ga 1.89 -2.14 -0.54", "Ga 2.82 0.92 -0.55", "N 1.77 -2.10 1.38", "N 2.81 0.90 1.39", "N -1.39 2.83 -1.19", "N 0.46 -3.18 -1.20", "Ga 1.50 -0.39 -3.11"]}, "in_the_perfect_crystal": {"nearest_atoms": "4 Ga at 2.26 Å", "ang_off_its_site": 0.03, "host_atoms_that_moved_over_0.3_bonds": 0, "Lowdin_charge_e": -0.21, "moment_added_to_the_cell_muB": 0.0, "relaxation_volume_from_the_cell's_pressure_ang3": 17.1, "atoms": ["As 0.00 0.00 0.00", "Ga 0.00 -2.12 0.76", "Ga -1.84 1.06 0.76", "Ga 1.84 1.06 0.76", "Ga 0.00 0.00 -2.26", "Ga 0.00 0.00 3.20", "N 1.64 0.95 -2.67", "N 0.00 -1.90 -2.67", "N -1.64 0.95 -2.67", "N -1.65 2.84 0.02", "N 3.29 0.01 0.02", "N -3.29 0.01 0.02", "N 1.65 2.84 0.02", "N 1.64 -2.85 0.02", "N -1.64 -2.85 0.02", "N 1.65 0.95 2.69", "N -1.65 0.95 2.69", "N 0.00 -1.90 2.69"]}}, "notes_on_the_results": {"doubts": ["With the guest replaced by N again, with or without one displaced atom put back on its site, the dislocation relaxed up to 0.41 eV below the clean cell in r²SCAN. In every method such a fall is taken off the binding of each state whose core has changed in that way, which for the main one is 0.29 eV in r²SCAN, 0.48 eV in HSE06 and 0.88 eV in the dielectric-dependent r²SCAN hybrid. A state that is only about halfway there is unsure by the whole fall, and a level includes any difference between its two charges' falls.", "Atoms over two bonds from the defect moved by up to 0.8 Å, so the core has shifted or been rebuilt, and the value holds for one defect in each 10 Å of line."]}, "run_times": ["r²SCAN relaxation of the host alone in the dipole's cell, with a search for lower electronic states, in our DFT code (680 atoms): 1,029 s on 32 vCPUs (AMD EPYC).", "a search of a defect's sites and shapes, with the learned potential PET-MAD, 2 runs (672 to 680 atoms): 167 to 386 s each on 16 vCPUs (AMD EPYC).", "r²SCAN relaxation of the defect in the dipole's cell, with a search for lower electronic states, in our DFT code, 28 runs (680 atoms): 42 to 168 s each on one H100.", "relaxations with a learned potential, and not DFT, 9 runs (672 to 680 atoms): 5 to 25 s each on one shared H100.", "r²SCAN relaxation of the host after the guest has left, in the dipole's cell, with a search for lower electronic states, in our DFT code, 8 runs (680 atoms): 48 to 150 s each on one H100.", "r²SCAN relaxation of the host after the guest has left, in the dipole's cell, with a search for lower electronic states, in our DFT code, 3 runs (680 atoms): 912 to 1,419 s each on 32 vCPUs (AMD EPYC).", "HSE06 single point of the defect in the dipole's cell, with a search for lower electronic states, in our DFT code, 5 runs (680 atoms): 100 to 111 s each on one H100.", "HSE06 single point of the host alone in the dipole's cell, with a search for lower electronic states, in our DFT code (680 atoms): 77 s on one H200.", "HSE06 single point of the host after the guest has left, in the dipole's cell, with a search for lower electronic states, in our DFT code (680 atoms): 84 s on one H100.", "r²SCAN relaxation of carriers that the clean core traps, in the dipole's cell, with a search for lower electronic states, in our DFT code, 2 runs (680 atoms): 3,060 to 13,334 s each on 32 vCPUs (AMD EPYC).", "r²SCAN relaxation of carriers that the clean core traps, in the dipole's cell, with a search for lower electronic states, in our DFT code, 7 runs (680 atoms): 47 to 89 s each on one H100.", "HSE06 single point of carriers that the clean core traps, in the dipole's cell, with a search for lower electronic states, in our DFT code (680 atoms): 86 s on one H100.", "dielectric-dependent r²SCAN hybrid single point of the defect in the dipole's cell, with a search for lower electronic states, in our DFT code (680 atoms): 126 s on one H100.", "dielectric-dependent r²SCAN hybrid single point of the host alone in the dipole's cell, with a search for lower electronic states, in our DFT code (680 atoms): 110 s on one H100.", "dielectric-dependent r²SCAN hybrid single point of the host after the guest has left, in the dipole's cell, with a search for lower electronic states, in our DFT code (680 atoms): 109 s on one H100.", "r²SCAN relaxation of the host alone in the perfect supercell, with a search for lower electronic states, in our DFT code (672 atoms): 531 s on 32 vCPUs (AMD EPYC).", "r²SCAN relaxation of the defect in the perfect supercell, with a search for lower electronic states, in our DFT code, 5 runs (672 atoms): 39 to 219 s each on one H100.", "HSE06 single point of the defect in the perfect supercell, with a search for lower electronic states, in our DFT code, 2 runs (672 atoms): 100 to 113 s each on one H100.", "HSE06 single point of the host alone in the perfect supercell, with a search for lower electronic states, in our DFT code (672 atoms): 81 s on one H100.", "dielectric-dependent r²SCAN hybrid single point of the defect in the perfect supercell, with a search for lower electronic states, in our DFT code (672 atoms): 123 s on one H100.", "dielectric-dependent r²SCAN hybrid single point of the host alone in the perfect supercell, with a search for lower electronic states, in our DFT code (672 atoms): 99 s on one H200."]}